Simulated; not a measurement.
{"material": "amorphous SiO₂/largely crystalline HfO₂ with an oxide layer of 50% Be and 50% V, at 10.9×10¹⁴ cations/cm²", "family": "thinner and thicker dipole layers between amorphous silica and largely crystalline hafnia", "design": {"dopant": "V", "codopant": "Be", "share": 50, "cations": 12}, "added_cations_1e14_per_cm2": {"Be": 5.44, "V": 5.44}, "method": "Learned potentials made this structure. NEP89 quenched the two films, and PET-MAD relaxed them, and then, with every mass set to 25 u, melted the middle of the stack at 5000 K, held it at 3200 K for 4.5 ps, cooled it to 1400 K in 9 ps and then to 100 K, and relaxed it. r²SCAN at 500 eV (PAW, Γ point, dipole correction) then relaxed it for up to 12 steps, towards 0.12 eV/Å. Atoms tagged 0 stayed where the potentials put them, and those tagged 2 moved as one body. The undoped stacks' and crystalline oxides' values were calculated beforehand in the DFT code, with the same PAW files. A threshold shift is the vacuum step of a blank, which is the same stack with a layer of HfO₂, less this stack's. The blank's layer has as many cations as this one. What HSE06 adds to the blank is taken from a blank with eight. No cell was tested for whether bonds still join the silica to the hafnia.", "check_against_measurements": "At this dose the method failed its check. With La, Al and Y, mean shifts from the blank were 0.37 V off, where predicting no shift gives 0.29, though the three came out in the measured order. From the stack with no layer, which wasn't the check's zero, they were 0.20 V off. The measured values were interpolated or scaled from other doses, and the other elements and quantities are unchecked at this one. No measured shift was compared for Be. No measured shift was compared for V.", "limits": "There is no silicon channel, gate metal or fixed charge, and the layer was put at the interface by hand. The potentials have no explicit long-range electrostatics. PET-MAD's energies favour large dipoles more than r²SCAN's do, so it probably exaggerates differences between layers. The slab's free faces can set its gap. The melt's height is fixed by an assumed volume for each oxide, which the added thickness mostly repeats.", "note": "This is one small glass. Its step scatters from glass to glass by 0.6 to 1.2 V, depending on the layer, so only the mean of many is a prediction. A state's shares are as the DFT code divides it among the atoms, and another division would give other shares.", "zero_of_the_shifts": "The blank only adds HfO₂ to HfO₂, which should shift nothing, yet its vacuum step lies 0.41 ± 0.05 V from that of the stack with no layer, for an unknown cause. So the zero of these shifts is unsure by about that much, and those from the blank were mostly more negative than the measured ones. This layer's mean shift is negative from the blank and positive from the stack with no layer, so the calculation doesn't show which way it moves a threshold.", "threshold_shift_of_all_cells_V": {"mean": -0.042, "standard_error": 0.078, "cells": 124, "mean_from_the_stack_with_no_layer": 0.357}, "r2SCAN": {"vacuum_step_hafnia_less_silica_eV": -1.327, "slab_gap_eV": 2.492, "highest_filled_state_shares": {"O": 0.94, "Si": 0.0, "Hf": 0.06, "Be": 0.0, "V": 0.0}, "lowest_empty_state_shares": {"O": 0.26, "Si": 0.01, "Hf": 0.02, "Be": 0.01, "V": 0.71}, "threshold_shift_V": -0.697, "largest_force_left_eV_per_angstrom": 0.102, "dopants": {"Be": {"effective_coordination_number": 3.22, "oxygen_bond_angstrom": 1.572, "share_of_its_oxygens_on_Si": 0.43, "share_of_its_oxygens_on_Hf": 0.36}, "V": {"effective_coordination_number": 3.77, "oxygen_bond_angstrom": 1.713, "share_of_its_oxygens_on_Si": 0.25, "share_of_its_oxygens_on_Hf": 0.46}}, "Si_O_Si_bridges": 42, "oxygens_on_one_Si": 12, "O_O_bonds": 0}, "structure_from_the_learned_potentials": {"cell_angstrom": [10.5, 10.5, 30.0], "elements": "O Si Si Si O O O Si O O O O O O O Si O O Si Si O O Si O O Si O O Si O Si O Si O Si O O O Si O O O O O Si Si O O O Si O O O O Si O O Si O O O O O Si O Si O Si Si Si O O O O O Hf O Hf O O Hf Hf Hf Hf Hf O O O Hf O O O O Hf O Hf O O O O O O O O O O O O O Hf O Hf Hf O Hf Hf O O O O Hf Hf O O O Hf O O Hf O Hf Hf Hf O O O Hf O O O O Hf O O Be O Be O O O Be O V Be V O O O Be O O O O Be O O O V O O V V V O O O O", "tags": "111010100110101011000100100011101000011111101111011010101000010100111010111121111111212121222221221212221222122122211111211122211122221122122121111111111111111111111111111111111", "positions_angstrom": [[2.163, 10.208, 12.028], [7.331, 9.217, 10.39], [2.67, 6.822, 12.996], [6.634, 8.382, 7.459], [3.911, 3.841, 15.803], [3.826, 2.789, 8.774], [7.677, 0.283, 10.654], [9.465, 2.589, 8.227], [0.504, 2.255, 7.763], [8.006, 5.56, 13.788], [10.306, 6.123, 10.577], [0.215, 10.23, 7.72], [6.162, 8.763, 11.397], [9.564, 5.928, 6.039], [4.535, 4.427, 10.603], [0.152, 10.073, 6.085], [1.9, 4.413, 9.908], [6.687, 2.757, 10.492], [8.408, 1.641, 5.79], [4.251, 2.934, 7.234], [5.741, 6.997, 7.461], [4.989, 9.416, 13.693], [5.97, 5.375, 7.382], [7.142, 5.053, 6.318], [6.835, 5.219, 11.445], [5.689, 0.572, 6.052], [8.088, 7.968, 6.916], [10.138, 7.206, 8.35], [9.975, 2.885, 12.873], [1.033, 0.661, 9.944], [6.133, 4.282, 10.332], [8.391, 1.663, 7.425], [3.274, 3.546, 10.104], [6.766, 9.087, 8.901], [2.854, 0.858, 6.098], [1.548, 0.157, 5.426], [4.211, 0.313, 5.382], [0.757, 8.555, 10.355], [10.041, 7.562, 9.918], [5.584, 4.398, 13.628], [3.231, 6.068, 14.369], [5.677, 2.049, 14.845], [3.779, 7.64, 12.155], [4.683, 4.481, 6.935], [0.85, 9.985, 11.09], [5.233, 8.261, 12.63], [6.002, 6.993, 13.275], [9.201, 2.294, 9.769], [3.076, 2.492, 6.173], [5.345, 3.623, 15.022], [1.927, 5.792, 12.056], [6.43, 4.784, 8.818], [8.644, 8.234, 10.42], [9.149, 4.119, 7.83], [6.584, 5.528, 13.019], [2.651, 0.53, 7.708], [1.631, 7.74, 13.942], [9.586, 7.378, 6.816], [9.504, 0.503, 5.391], [8.792, 3.213, 5.391], [6.974, 1.133, 5.201], [2.94, 2.433, 11.219], [6.045, 9.573, 6.546], [2.403, 7.144, 15.305], [5.433, 1.809, 7.089], [8.686, 4.574, 6.336], [10.037, 10.088, 12.082], [8.013, 1.859, 10.789], [0.913, 5.062, 11.055], [1.196, 0.878, 8.342], [0.701, 1.817, 13.024], [10.424, 8.464, 5.919], [5.236, 9.356, 17.95], [5.194, 2.76, 21.173], [1.546, 2.829, 21.196], [8.764, 6.956, 19.272], [10.316, 1.348, 22.984], [3.272, 4.342, 20.709], [5.113, 8.092, 21.129], [0.014, 8.007, 19.285], [5.062, 1.533, 19.493], [10.217, 4.069, 20.697], [10.499, 9.39, 20.737], [6.816, 9.423, 20.655], [6.816, 5.127, 24.372], [1.445, 5.321, 20.471], [5.068, 9.079, 24.736], [8.508, 2.753, 21.003], [5.068, 7.711, 23.266], [10.265, 5.85, 18.191], [3.312, 3.877, 22.786], [6.816, 6.595, 22.978], [10.32, 3.876, 22.789], [10.316, 5.126, 24.375], [3.314, 1.347, 22.981], [8.807, 1.368, 19.283], [5.063, 3.83, 24.737], [1.569, 9.076, 24.738], [8.366, 2.908, 17.678], [10.315, 6.595, 22.982], [3.36, 2.828, 19.41], [1.568, 3.829, 24.749], [1.565, 1.018, 24.799], [8.566, 1.022, 24.798], [1.951, 2.566, 17.343], [8.563, 6.274, 24.796], [6.823, 3.874, 22.789], [5.067, 1.02, 24.791], [4.976, 5.338, 20.742], [5.067, 2.461, 23.265], [6.824, 9.124, 22.783], [1.612, 1.542, 19.592], [1.566, 7.71, 23.263], [1.565, 6.272, 24.796], [8.567, 7.713, 23.264], [1.575, 6.573, 18.834], [6.864, 0.686, 19.196], [3.961, 0.158, 15.886], [5.032, 0.038, 20.848], [1.674, 7.997, 21.194], [10.316, 10.373, 24.369], [3.391, 9.169, 20.683], [1.707, 0.063, 21.002], [3.282, 1.574, 13.753], [3.318, 6.596, 22.982], [6.819, 10.376, 24.368], [10.318, 9.125, 22.782], [10.436, 2.791, 19.241], [6.655, 4.338, 20.81], [6.46, 4.236, 16.066], [1.566, 2.463, 23.272], [8.568, 2.465, 23.27], [3.315, 10.372, 24.368], [8.571, 3.83, 24.747], [8.551, 7.916, 21.129], [9.577, 5.971, 15.442], [3.315, 5.125, 24.373], [6.82, 1.347, 22.978], [8.742, 10.429, 17.487], [5.068, 6.272, 24.799], [8.57, 9.079, 24.739], [3.267, 9.565, 17.416], [3.316, 9.124, 22.781], [2.918, 8.11, 18.873], [9.097, 4.766, 14.643], [4.691, 2.11, 17.463], [4.16, 9.488, 14.917], [10.096, 10.17, 15.004], [6.232, 3.458, 19.021], [3.468, 8.276, 15.773], [10.363, 6.459, 16.66], [8.789, 8.181, 13.779], [9.154, 9.797, 13.612], [5.075, 1.207, 16.185], [10.11, 9.663, 16.723], [3.265, 0.32, 19.039], [8.631, 2.226, 12.231], [7.754, 0.204, 13.816], [6.746, 0.871, 14.802], [8.659, 10.46, 20.811], [1.262, 9.877, 17.075], [9.755, 8.059, 16.757], [1.525, 6.699, 16.587], [8.686, 6.81, 14.501], [0.041, 0.313, 19.191], [7.038, 8.31, 16.232], [0.061, 3.951, 11.812], [7.17, 4.05, 17.646], [7.463, 8.481, 18.906], [8.549, 5.305, 20.542], [3.323, 3.421, 17.456], [2.329, 1.424, 12.522], [6.845, 9.452, 17.314], [3.011, 4.998, 18.366], [7.567, 5.607, 18.133], [6.518, 0.392, 16.251], [9.63, 3.441, 14.309]]}, "structure_after_r2SCAN": {"cell_angstrom": [10.5, 10.5, 30.0], "elements": "O Si Si Si O O O Si O O O O O O O Si O O Si Si O O Si O O Si O O Si O Si O Si O Si O O O Si O O O O O Si Si O O O Si O O O O Si O O Si O O O O O Si O Si O Si Si Si O O O O O Hf O Hf O O Hf Hf Hf Hf Hf O O O Hf O O O O Hf O Hf O O O O O O O O O O O O O Hf O Hf Hf O Hf Hf O O O O Hf Hf O O O Hf O O Hf O Hf Hf Hf O O O Hf O O O O Hf O O Be O Be O O O Be O V Be V O O O Be O O O O Be O O O V O O V V V O O O O", "tags": "111010100110101011000100100011101000011111101111011010101000010100111010111121111111212121222221221212221222122122211111211122211122221122122121111111111111111111111111111111111", "positions_angstrom": [[2.44, 10.148, 11.928], [7.498, 9.23, 10.33], [3.07, 6.789, 13.06], [6.634, 8.382, 7.459], [4.736, 3.838, 15.95], [3.826, 2.789, 8.774], [7.84, 0.291, 10.627], [9.465, 2.589, 8.227], [0.504, 2.255, 7.763], [8.58, 5.544, 13.745], [10.528, 6.161, 10.62], [0.215, 10.23, 7.72], [6.442, 8.704, 11.398], [9.564, 5.928, 6.039], [4.707, 4.381, 10.683], [0.152, 10.073, 6.085], [2.074, 4.394, 10.088], [6.852, 2.768, 10.546], [8.408, 1.641, 5.79], [4.251, 2.934, 7.234], [5.741, 6.997, 7.461], [5.388, 9.333, 13.709], [5.97, 5.375, 7.382], [7.142, 5.053, 6.318], [7.104, 5.221, 11.429], [5.689, 0.572, 6.052], [8.088, 7.968, 6.916], [10.138, 7.206, 8.35], [10.206, 2.824, 12.932], [1.133, 0.681, 9.944], [6.298, 4.29, 10.364], [8.391, 1.663, 7.425], [3.44, 3.504, 10.182], [6.766, 9.087, 8.901], [2.854, 0.858, 6.098], [1.548, 0.157, 5.426], [4.211, 0.313, 5.382], [0.974, 8.551, 10.246], [10.213, 7.57, 9.903], [6.248, 4.344, 13.752], [3.744, 6.007, 14.366], [6.385, 1.995, 14.958], [4.2, 7.504, 12.165], [4.683, 4.481, 6.935], [1.096, 9.953, 11.026], [5.624, 8.168, 12.667], [6.488, 6.962, 13.326], [9.315, 2.32, 9.78], [3.076, 2.492, 6.173], [6.151, 3.583, 15.162], [2.106, 5.884, 12.19], [6.43, 4.784, 8.818], [8.836, 8.293, 10.364], [9.149, 4.119, 7.83], [7.11, 5.518, 13.036], [2.651, 0.53, 7.708], [2.223, 7.791, 14.099], [9.586, 7.378, 6.816], [9.504, 0.503, 5.391], [8.792, 3.213, 5.391], [6.974, 1.133, 5.201], [3.21, 2.361, 11.304], [6.045, 9.573, 6.546], [3.071, 7.124, 15.373], [5.433, 1.809, 7.089], [8.686, 4.574, 6.336], [10.344, 10.018, 12.079], [8.173, 1.857, 10.83], [1.103, 5.11, 11.196], [1.196, 0.878, 8.342], [0.97, 1.779, 12.986], [10.424, 8.464, 5.919], [6.055, 9.274, 18.026], [6.167, 2.784, 21.325], [2.516, 2.902, 21.359], [9.655, 6.988, 19.406], [11.29, 1.433, 23.146], [4.208, 4.386, 20.874], [6.065, 8.142, 21.286], [0.938, 7.96, 19.449], [5.994, 1.566, 19.629], [11.158, 4.122, 20.855], [11.45, 9.393, 20.878], [7.76, 9.481, 20.817], [7.79, 5.212, 24.535], [2.378, 5.36, 20.54], [6.041, 9.164, 24.899], [9.447, 2.808, 21.16], [6.041, 7.796, 23.429], [11.064, 5.807, 18.302], [4.285, 3.962, 22.949], [7.789, 6.68, 23.14], [11.293, 3.961, 22.952], [11.289, 5.21, 24.538], [4.287, 1.432, 23.144], [9.763, 1.377, 19.435], [6.036, 3.915, 24.899], [2.542, 9.161, 24.901], [9.298, 2.953, 17.845], [11.288, 6.68, 23.144], [4.303, 2.869, 19.57], [2.541, 3.914, 24.911], [2.538, 1.103, 24.961], [9.539, 1.107, 24.96], [2.837, 2.508, 17.532], [9.536, 6.359, 24.958], [7.796, 3.959, 22.952], [6.04, 1.105, 24.953], [5.931, 5.347, 20.868], [6.04, 2.546, 23.428], [7.797, 9.209, 22.946], [2.552, 1.572, 19.769], [2.539, 7.795, 23.426], [2.538, 6.357, 24.958], [9.54, 7.798, 23.427], [2.423, 6.509, 18.818], [7.794, 0.693, 19.326], [4.766, 0.116, 16.044], [5.951, 0.072, 20.968], [2.614, 8.084, 21.389], [11.289, 10.458, 24.532], [4.321, 9.179, 20.832], [2.669, 0.109, 21.164], [3.55, 1.344, 13.831], [4.291, 6.681, 23.144], [7.792, 10.461, 24.531], [11.292, 9.21, 22.945], [11.374, 2.803, 19.432], [7.612, 4.349, 20.944], [7.36, 4.146, 16.143], [2.539, 2.548, 23.435], [9.541, 2.55, 23.433], [4.288, 10.457, 24.53], [9.544, 3.915, 24.91], [9.501, 7.984, 21.266], [10.132, 5.841, 15.539], [4.288, 5.21, 24.536], [7.793, 1.432, 23.141], [9.668, 10.416, 17.619], [6.041, 6.357, 24.961], [9.543, 9.164, 24.902], [4.056, 9.527, 17.57], [4.289, 9.209, 22.944], [3.744, 8.076, 19.012], [9.501, 4.654, 14.765], [5.567, 2.112, 17.599], [4.771, 9.464, 15.031], [10.779, 10.067, 15.02], [7.148, 3.453, 19.147], [4.15, 8.221, 15.892], [11.034, 6.351, 16.728], [9.413, 8.075, 13.85], [9.721, 9.701, 13.7], [5.87, 1.17, 16.343], [10.9, 9.58, 16.752], [4.168, 0.317, 19.145], [8.865, 2.181, 12.254], [8.33, 0.094, 13.956], [7.506, 0.887, 14.986], [9.605, 10.515, 20.963], [2.042, 9.788, 17.118], [10.521, 7.97, 16.9], [2.22, 6.592, 16.636], [9.34, 6.701, 14.515], [0.997, 0.319, 19.352], [7.889, 8.353, 16.35], [0.236, 4.032, 11.996], [8.066, 4.046, 17.766], [8.335, 8.518, 19.053], [9.491, 5.353, 20.694], [4.192, 3.398, 17.597], [2.61, 1.312, 12.57], [7.671, 9.451, 17.472], [3.885, 4.989, 18.412], [8.408, 5.608, 18.288], [7.348, 0.436, 16.449], [9.853, 3.263, 14.414]]}, "run_times": ["melt and quench of 2 cells with the learned potential PET-MAD, 64 runs (177 atoms): 2,160 to 5,797 s each on 4 vCPUs (AMD EPYC, Intel Xeon).", "r²SCAN relaxation, 128 runs (177 atoms): 133 to 955 s each on 16 vCPUs (AMD EPYC, Intel Xeon).", "HSE06 single point, 4 runs (177 atoms): 702 to 1,275 s each on 16 vCPUs (AMD EPYC, Intel Xeon)."]}